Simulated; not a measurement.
{"film": "amorphous In–Ga–Zn oxide (In:Ga:Zn = 3:2:1)", "defect": "one added H", "method": "Plane-wave PAW DFT in VASP 6.6.1, with the potentials In_d, Ga_d_GW, Zn, O and H, at 450 eV, in a periodic amorphous cell of about 72 metal atoms, made self-consistent at the one k-point (¼, ¼, ¼). Each run begins with a rough one in PBEsol, which in a charged cell gives a BRMIX warning, as it starts from neutral atoms. Every run is a single point at a structure that r²SCAN relaxed in our DFT code, in a cell that a learned potential had quenched. A defect's structure is a minimum from a search about one site. It needn't be the lowest there, nor its charge the stable one. The cell has one defect for about 100 O, and a uniform background cancels any charge. Its O are matched to the perfect film's by the least movement, which also names any vacant site, and a distance from the defect is from the nearest of that site and its H. r²SCAN and LAK are meta-GGAs, and HSE06 is a screened hybrid. A shift is a core electron's binding energy, as XPS sees it, less its element's mean in the perfect cell. An initial-state shift has no hole, and is that of the depth of r²SCAN's 1s level, for the metals too. A shift with the hole comes from the cost in total energy of taking an electron from one atom's O 1s, In 3d, Ga 2p or Zn 2p shell and out of the cell, while the valence electrons relax, without spin, and the atoms and the other core electrons are held. That cost less the 1s level's depth is set against its mean over eight O, or two atoms of that metal, drawn at random from the perfect cell, and the difference is added to the initial-state shift. A defect's cell is aligned with the perfect one on the levels of the half of the atoms that lie furthest from the defect. The atoms described are any hydroxyl's O, the nearest metal to any H on metal and, where electrons are trapped, the nearby metal or pair of metals whose spheres gain most s electrons in r²SCAN. Beside an H, those must also match the metals that hold the electrons in our DFT code. If that leaves no O or no metal, the most changed one is added, which is that within 4 Å whose 1s level the defect moves most, up or down. In, Ga and Zn count as bonded to O within 2.65, 2.35 and 2.5 Å, and to H within 2.45, 2.2 and 2.25, and H to O within 1.3.", "film's_making": "The film is modelled by 8 cubic, periodic and stoichiometric cells of 174 atoms, with no surface and no hydrogen of their own. A learned potential cooled each from a melt, at 10 K/ps from 1,900 to 700 K, at no pressure. r²SCAN relaxed the cells to zero pressure, though a cube keeps a shear stress of about 1 GPa, and aged them: it put a vacancy (neutral, and +2) or a proton at each O, or a hydride beside each metal atom, relaxed, undid that and relaxed again, and kept any form that was over 0.04 eV lower with no O–O or metal–metal bond. A wider search can still find lower ones. A sputtered or ALD film isn't made so, and its structure may differ.", "known_errors": "An initial-state shift can have the wrong sign beside a defect: in our first 450 or so defects, r²SCAN's hole added 0.4 to 1.0 eV at a hydroxyl, and took 0.3 to 1.0 eV from a metal with trapped electrons, 0.2 ± 0.1 from a hydride's metal and 0.1 ± 0.2 from an O beside a vacancy. Beside a charged defect that was alone, with no free carriers, the shifts would be roughly 0.2 eV higher for each positive charge and lower for each negative one, which can be 100% of them, and that isn't added. The few drawn atoms leave the zero of the shifts with a hole unsure by about 0.04 eV, or 8% of a shift of 0.5 eV. In five defects' cells, a cutoff of 600 eV or four k-points moved r²SCAN's shifts by at most 0.01 eV, or 2% of their mean size. Between gases, such shifts were within about 5% of those of PySCF with all electrons, though each metal had only two or three gases. No larger cell was tried, and no second code has repeated a film.", "lab_check": "Against hydroxyls' measured O 1s shifts in eight crystalline hydroxides and oxyhydroxides, r²SCAN's were 14% (0.16 eV) off on average, mostly too small, which passes our bar of 25%. LAK's and HSE06's were 12% off. In amorphous InGaZnO₄, ZnGa₂O₄ and ZnAl₂O₄, seven separations of O 1s from a metal's line, less the same in that metal's own oxide, were 92% (0.23 eV) off in r²SCAN, which misses that bar, though the sources themselves scatter by 0.1 to 0.3 eV. The shifts of metal–metal bonds in GaSe and InSe had the right sign and were 33% too small, but are too few for a test. No shift at a vacancy or a hydride was checked.", "series": "XPS shifts: added H atoms in amorphous In–Ga–Zn oxide (In:Ga:Zn = 3:2:1)", "cell": {"name": "cell 1, site 157", "atoms_with_no_defect": "In36 Ga24 Zn12 O102", "side_Å": 13.07, "film's_density_g/cm³": 6.15}, "charge": "−1", "hydrogen_is": "a hydroxyl", "atoms_within_4_Å_of_the_defect_or_described_below,_by_their_numbers_in_this_cell,_xyz_in_Å": "H 174: 0.00 0.00 0.00; O 151: 0.19 -0.78 -0.55; O 126: -0.41 2.24 0.11; Zn 68: -0.17 -0.07 -2.59; Ga 48: -1.21 -2.22 -0.66; O 156: 2.48 0.26 0.93; In 7: 2.14 -1.74 0.31; Ga 57: 0.44 2.48 -1.48; O 72: 1.52 1.12 -2.36; O 172: -2.99 0.54 0.30; O 73: -1.55 -2.35 1.19; O 153: -1.84 -1.09 -2.20; O 125: -0.65 -0.17 3.02; Zn 64: -2.25 2.31 0.65; O 82: -0.94 1.74 -2.63; In 10: -2.47 -0.78 2.07; O 157: 0.16 -3.39 -1.20; O 133: 2.64 -1.69 -1.85; In 4: 2.17 0.40 2.96; O 93: 1.12 2.20 2.78; O 152: 1.90 3.33 -0.37; Ga 51: 3.04 0.08 -2.38; In 15: 0.58 3.69 1.28; In 27: 3.46 1.91 -0.10; In 12: 1.71 -3.82 2.23", "about_this_form": ["Its H is bonded as at charge +1, and metals nearby trap the two further electrons. Except in Ga-rich films with no In, such forms nearly always lie over their site's form at +1 in HSE06, even with the Fermi level at the conduction edge.", "The film doesn't go back once this defect is undone, so its changes include a lasting rearrangement."], "atoms": [{"line": "O 1s of atom 151", "is": "a hydroxyl's O", "neighbours_(and_how_many_O_each_metal_has)": "Ga at 2.02 Å (5 O), Zn at 2.19 Å (5 O), In at 2.34 Å (4 O); H at 0.973 Å", "from_the_defect_Å": 0.97, "in_the_perfect_film": "In at 2.00 Å (5 O), In at 2.05 Å (6 O), In at 2.16 Å (6 O)", "moved_from_there_Å": 2.96, "initial-state_shift_in_r²SCAN_eV": 0.41, "of_which_the_change_from_the_perfect_film_eV": 0.93, "shift_with_the_hole_eV": {"r²SCAN": 1.04, "LAK": 1.14, "HSE06": 1.0}}, {"line": "In 3d of atom 7", "is": "a metal with a share of the trapped electrons", "neighbours": "O at 2.13, 2.23, 2.26 and 2.34 Å; nearest metal In at 2.85 Å", "from_the_defect_Å": 2.78, "in_the_perfect_film": "O at 2.00, 2.06, 2.09, 2.12 and 2.58 Å; nearest metal In at 3.15 Å", "moved_from_there_Å": 0.37, "s_electrons_gained_in_r²SCAN": 0.11, "initial-state_shift_in_r²SCAN_eV": 0.11, "of_which_the_change_from_the_perfect_film_eV": 0.0, "shift_with_the_hole_eV": {"r²SCAN": -0.39, "LAK": -0.4, "HSE06": -0.47}}, {"line": "In 3d of atom 12", "is": "a metal with a share of the trapped electrons", "neighbours": "O at 2.20, 2.21, 2.30, 2.31 and 2.33 Å; nearest metal In at 2.85 Å", "from_the_defect_Å": 4.74, "in_the_perfect_film": "O at 2.05, 2.14, 2.18, 2.20, 2.25 and 2.27 Å; nearest metal In at 3.16 Å", "moved_from_there_Å": 0.27, "s_electrons_gained_in_r²SCAN": 0.09, "initial-state_shift_in_r²SCAN_eV": 0.07, "of_which_the_change_from_the_perfect_film_eV": 0.39, "shift_with_the_hole_eV": {"r²SCAN": -0.41, "LAK": -0.42, "HSE06": -0.5}}], "other_atoms_within_4_Å": {"columns": "the atom (and its neighbours), its distance from the defect in Å, its initial-state shift in r²SCAN, and the change in that from the perfect film, in eV", "rows": ["O 126 (InGaZn) 2.28 -0.50 0.15", "Zn 68 (5 O, was 4 O) 2.59 -0.11 -0.20", "Ga 48 (5 O, was 4 O) 2.62 -0.23 -0.15", "O 156 (In3) 2.67 -0.51 0.16", "Ga 57 (5 O) 2.93 -0.08 0.11", "O 72 (Ga2Zn2) 3.02 0.47 0.03", "O 172 (In3Zn) 3.06 -0.09 0.12", "O 73 (In2Ga) 3.06 -0.55 -0.21", "O 153 (In2GaZn, was InGaZn) 3.07 -0.06 0.06", "O 125 (In2Ga, was In3Ga) 3.09 -0.10 -0.28", "Zn 64 (4 O) 3.29 -0.40 0.21", "O 82 (Ga2Zn) 3.29 -0.30 0.01", "In 10 (6 O) 3.31 -0.32 -0.06", "O 157 (InGaZn, was In2GaZn) 3.60 -0.32 -0.79", "O 133 (InGa2Zn) 3.64 0.83 -0.29", "In 4 (5 O, was 6 O) 3.69 0.08 0.18", "O 93 (In3Ga) 3.71 0.08 0.04", "O 152 (In2GaZn) 3.85 -0.13 0.15", "Ga 51 (4 O) 3.86 0.04 0.00", "In 15 (6 O, was 5 O) 3.95 -0.08 -0.05", "In 27 (5 O) 3.95 -0.03 0.22"]}, "initial-state_shifts_in_r²SCAN_of_the_cell's_101_O_other_than_a_hydroxyl's": {"mean_change_from_the_perfect_film_of_the_12_within_4_Å_eV": -0.07, "greatest_eV": {"here": 1.0, "at_the_same_sites_in_the_perfect_film": 1.12}, "number_over_+0.8_eV": {"here": 2, "at_the_same_sites_in_the_perfect_film": 1}}, "rough_addition_to_the_shifts_beside_the_defect_if_it_were_alone,_with_no_background_or_free_carriers,_as_a_point_charge_in_the_film's_calculated_static_permittivity_eV": -0.19, "mean_seconds_for_one_hole_on_16_vCPUs,_with_the_last_two_starting_from_r²SCAN's_orbitals": {"the start in PBEsol": 300, "r²SCAN": 539, "LAK": 679, "HSE06": 3378}, "run_times": ["r²SCAN ground state, with core levels and field gradients, in VASP, 2 runs (174 to 175 atoms): 734 to 867 s each on 16 vCPUs (AMD EPYC).", "single points with a core hole in r²SCAN, then LAK, then HSE06, in VASP, 3 runs (175 atoms): 4,557 to 5,376 s each on 16 vCPUs (AMD EPYC).", "LAK ground state, with core levels and field gradients, in VASP (175 atoms): 1,332 s on 16 vCPUs (AMD EPYC).", "HSE06 ground state, with core levels and field gradients, in VASP (175 atoms): 4,589 s on 16 vCPUs (AMD EPYC)."]}